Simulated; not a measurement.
{"formula": "Zn4Te3Se", "space_group": "P-43m", "property": "point defect", "of": {"defect": "Al on Zn's site"}, "method": {"name": "r²SCAN+rVV10 supercell at one k-point, searched from several starting structures in PBEsol, corrected for its size, and set against HSE06's band edges", "program": "VASP 6.6.1, with our DFT code for the band edges and the permittivity, and pydefect 0.10.1 for the correction", "known_error": "Twenty donors' levels were 0.15 eV from measured ones on average, but the seven deeper than 0.1 eV were 0.4 off and the worst 1.4; formation energies were 0.5 eV off for Schottky and Frenkel pairs, nearly all in halides, and a like calculation of neutral oxygen vacancies was 0.8 eV off."}, "notes": ["Charges from +1 to −1 were calculated, in a supercell of 48 atoms whose images lie 10.3 Å apart. There, at one mean-value k-point, away from Γ, VASP relaxed nine defect structures with PBEsol, and then, with r²SCAN+rVV10, the best at each charge that the defect held. A relaxation stops, often at its first step in the second functional, once it is predicted to gain under 4 meV more in the first or 8 meV in the second, and that gain is counted. One that runs out of steps may have up to 50 meV left. The size correction (after Kumagai and Oba) uses a static permittivity of 10.2.", "The remaining notes are on the crystal's structure and ground state.", "The gap in r²SCAN+rVV10 is typically 20 to 30% too narrow, by our tests.", "With spin–orbit coupling a gap in r²SCAN+rVV10 is usually too narrow, so it needn't be nearer the real one than the gap without."], "values": {"host_band_gap_eV": 2.08, "stable_charges": [1, 0], "further_charges_may_be_stable": true, "transition_levels": [{"charges": "+1/0", "above_valence_band_eV": 2.07, "below_conduction_band_eV": 0.02, "kind": "shallow donor"}], "formation_energy_with_fermi_level_at_valence_band_top_eV": {"+1": -0.75, "0": 1.31, "-1": 3.96}, "formation_energy_with_fermi_level_in_mid_gap_eV": 0.29, "growth_for_these_energies": {"favours_the_defect": "most", "chemical_potentials_from_elements_at_0_K_eV": {"Al": -0.1, "Zn": 0.0}, "in_equilibrium_with": ["the phases into which the crystal would decompose, in its place", "elemental Zn", "solid ZnTe from the Materials Project", "solid ZnAl₂Se₄ from the Materials Project"]}}, "structure": {"cell": {"a": 5.974}, "sites": [["Zn", "4e", 0.2406, 0.2406, 0.2406], ["Te", "3c", 0, 0.5, 0.5], ["Se", "1a", 0, 0, 0]], "relaxed_in": "r²SCAN+rVV10", "starting_structure": "an ordered model of a disordered alloy, made by putting other elements into a structure from the Materials Project or the Crystallography Open Database and relaxing it with the learned potential PET-OMat"}, "ground_state": {"method": "r²SCAN+rVV10", "program": "our DFT code", "energy_above_hull_meV_per_atom": 18, "magnetic_order": "none"}, "notes_on_the_results": {"notes": ["Aligned by the mean electrostatic potential, HSE06's valence-band top lies 0.27 eV below r²SCAN+rVV10's, and its conduction-band bottom 0.24 eV above r²SCAN+rVV10's, whose gap is 1.58 eV with the supercell's settings. These values leave out spin–orbit coupling, which narrows the ground state's gap by 0.24 eV. Unless it is said below, a deep level stays put while those edges move, so its depth changes by that edge's shift.", "The level (+1/0) is shallow: no deeper state of its electron was found by a search that began in PBEsol, and a hydrogen-like model with a calculated band mass of 0.14 free-electron masses binds it by roughly 0.018 eV. No negative state was found to be stable in the gap (though the crossing (+1/−1) lies only 0.27 eV inside the conduction band).", "At a charge of +1, it has 1 Se at 2.45 Å and 3 Te at 2.61 Å, where Zn had 1 Se at 2.49 Å and 3 Te at 2.62 Å.", "At a charge of −1 it or the atoms near it can rearrange, but the best such structure that was found misses being stable by 0.56 eV where it comes nearest: it has 1 Se at 2.60 Å, 2 Te at 2.78 Å and 3 Zn at 2.79 to 2.97 Å, where Zn had 1 Se at 2.49 Å and 3 Te at 2.62 Å, and lies 1.7 Å off the site.", "These energies put the crystal 18 meV per atom above its competing phases of other formulas, which is within the functional's error, so it is taken as level with them, which narrows the chemical potentials' range or fixes them.", "At a charge of −1 each of the search's usual starting structures that settled in PBEsol left the extra electrons in its conduction band, which lies too low, or just below it, in an orbital that reaches far from the defect. In the perfect supercell, the best of nine other k-points puts the lowest empty level 0.32 eV higher than the usual one does. So four distorted starting structures were relaxed again at that k-point, whose total energies can't be set against the usual one's. The lowest structure that kept those electrons localised was relaxed in r²SCAN+rVV10 at the usual k-point, and kept them there too. Their orbital's largest share, 26%, is on the added Al.", "With the Fermi level less than 0.75 eV above the valence-band top its energy is below zero, so it would form until it had pushed the Fermi level back.", "A DX centre isn't ruled out, since the search tried only a few distorted starting structures at a charge of −1. Only the nearest neighbours are listed, so longer bonds may be left out."]}, "run_times": {"this_property": ["Our DFT code, r²SCAN single point, 2 runs (8 atoms): 5 s (54 k-points) and 8 s (256 k-points) on 4 vCPUs (AMD EPYC 9R45).", "Our DFT code, r²SCAN single point with band energies, 3 runs (8 atoms): from 6 s (5×5×5 k-mesh, bands at 4 k-points) to 14 s (54 k-points, bands at 19 k-points) on 4 vCPUs, summing to 33 s.", "Our DFT code, HSE06 single point with band energies (8 atoms, 54 k-points, bands at 1 k-point): 15 s on 16 vCPUs (AMD EPYC).", "Our DFT code, r²SCAN DFPT Γ-point phonons, permittivity and Born charges with their ground state (8 atoms, 5×5×5 k-mesh, 5×5×5 k-mesh for the density and further k-points of its own for the field's response): 30 s on 16 vCPUs (AMD EPYC).", "pydefect, finite-size charge corrections, 10 runs: 2 to 4 s each on 4 vCPUs, summing to 23 s.", "Its runs, timed or not, include those on the perfect crystal, and any on an element, but not those behind its hull of competing phases."]}}